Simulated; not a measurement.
{"formula": "CsRb2YF6", "space_group": "C2/m", "property": "orbital make-up of the electronic states", "method": {"name": "r²SCAN, with Löwdin's projections of the states", "program": "our DFT code", "known_error": "In our tests on 61 crystals, our DFT code and VASP agreed within 0.05 eV on a centre and 1 point on a share nine times in ten, but another choice of orbitals often changes a share by 10 to 60% of itself, and typically moves a centre by 0.1 eV, or by 0.3 for an early metal's d and 0.7 for a metal's p."}, "notes": ["Our DFT code projects the states on free atoms' orbitals, made orthogonal by Löwdin's method, and our own script averages over energy, so counts and shares are approximate.", "A shell's centre is the mean energy of the middle 80% of its filled states, over all its element's atoms, and its marks are the means around their 10% and 90% points. Its count includes its share of the bonds, so a formally empty shell has one too.", "What a shell has below the lowest energy that is counted, as in the 2s bands of N, O and F, is left out, so its count can be short.", "Energies are from the valence-band top, and states are counted down to −12 eV, or −17 for Cs 5p and Rb 4p. A shell may have gaps between its marks, so its centre is a mean and needn't be a level. Weight in a distant band can pull a mark far out, and the centre too.", "The shares of the highest filled and the lowest empty state are means over any states that are degenerate with them. Those within 0.3 eV can differ, since a flatter band nearby can outweigh that state.", "The empty d shell of Cs isn't projected on, so the other atoms' shares take in part of that weight.", "The d shell of Y is wide enough to take in part of the neighbours' states, so its weight in the filled states can be too high.", "These states are calculated without spin–orbit coupling, which would split Cs 5p and Rb 4p.", "The remaining notes are on the crystal's structure and ground state.", "The gap of a halide in r²SCAN is typically 25 to 35% too narrow, by our tests."], "caution": "Some of these results are doubtful; see the notes after them.", "values": {"filled_shells": {"Cs 5p": {"electrons_per_atom": 5.9, "centre_eV": -4.44, "lower_mark_eV": -4.5, "upper_mark_eV": -3.2}, "Rb 4p": {"electrons_per_atom": 6.0, "centre_eV": -7.11, "lower_mark_eV": -7.2, "upper_mark_eV": -7.0}, "Y 4d": {"electrons_per_atom": 1.0, "centre_eV": -1.23, "lower_mark_eV": -1.9, "upper_mark_eV": -1.0}, "F 2p": {"electrons_per_atom": 5.7, "centre_eV": -0.67, "lower_mark_eV": -1.4, "upper_mark_eV": -0.2}}, "shares_within_0.3_eV_of_the_valence_band_top_percent": {"F 2p": 96, "the rest": 4}, "shares_within_0.3_eV_of_the_conduction_band_bottom_percent": {"F 2p": 1, "Y 4d": 1, "the rest": 98}, "shares_of_the_highest_filled_state_percent": {"F 2p": 96, "the rest": 4}, "shares_of_the_lowest_empty_state_percent": {"Y 4d": 1, "the rest": 99}}, "structure": {"cell": {"a": 11.502, "b": 6.742, "c": 6.876, "beta": 122.83}, "sites": [["Cs", "2a", 0, 0, 0], ["Rb", "4i", 0.2444, 0, 0.7196], ["Y", "2d", 0, 0.5, 0.5], ["F", "4i", 0.3018, 0, 0.1681], ["F", "8j", 0.0791, 0.275, 0.3743]], "relaxed_in": "r²SCAN", "starting_structure": "a calculated one from the Alexandria database"}, "ground_state": {"method": "r²SCAN", "program": "our DFT code", "energy_above_hull_meV_per_atom": 32, "magnetic_order": "none"}, "notes_on_the_results": {"notes": ["The highest energy at which Cs 5p holds most of the states is −4.35 eV, and the next band begins 2.70 eV above that. The highest energy at which Rb 4p holds most of the states is −7.00 eV, and the next band begins 2.45 eV above that.", "The rest of the states lies in shells that aren't named, such as most elements' outer s, or in no orbital, as between the atoms. At the conduction-band bottom it is so large that the named shells are a poor description. Most metals' empty p shells aren't projected on, so their neighbours' counts and shares take in part of that weight.", "The remaining notes are on the crystal's structure and ground state.", "The crystal's relaxation began in space group P-1 with 10 atoms in the primitive cell, and ended within 0.03 Å of the higher symmetry of space group C2/m."]}, "run_times": {"this_property": ["Our DFT code, r²SCAN single point with density of states (10 atoms, 5×5×5 k-mesh, 10×10×10 k-mesh for the density of states): 41 s on 16 vCPUs (AMD EPYC)."]}}